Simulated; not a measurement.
{"formula": "Ca5Al2Si3O14", "space_group": "C2/c", "property": "elastic stiffness", "method": {"name": "r²SCAN, from the stresses under strains of about 1% with the atoms relaxed, at 0 K", "program": "dft", "known_error": "In our tests of r²SCAN on semiconductors and insulators without moments, the bulk modulus was typically 6% from the measured one (167 crystals), and the shear modulus 4%, mostly too high (57)."}, "notes": ["The constants are the independent ones, in Voigt's notation, with x along a and y in the plane of a and b.", "The first three moduli are a polycrystal's, as Hill's means of Reuss's and Voigt's bounds, and they give the sound speeds and the Debye temperature. The hydrostatic bulk modulus is a single crystal's, in the limit of zero pressure. The minimum conductivity is Cahill's estimate of what vibrations alone would carry in the same solid fully disordered, at high temperature, and isn't the crystal's.", "An elastically stable crystal can still have unstable vibrations.", "The remaining notes are on the crystal's structure and ground state.", "The gap in r²SCAN is typically 20 to 30% too narrow, by our tests."], "values": {"bulk_modulus_GPa": 172, "shear_modulus_GPa": 102, "young_modulus_GPa": 256, "poisson_ratio": 0.25, "elastically_stable": true, "elastic_constants_GPa": {"C11": 320, "C12": 120, "C13": 72.7, "C22": 322, "C23": 68.8, "C33": 386, "C44": 86.3, "C55": 85.6, "C66": 107, "C15": 16.9, "C25": -19.8, "C35": 1.1, "C46": -24.1}, "density_g_per_cm3": 3.74, "hydrostatic_bulk_modulus_GPa": 172, "bulk_modulus_bounds_GPa": [172, 172], "shear_modulus_bounds_GPa": [97.6, 107], "universal_anisotropy_index": 0.48, "bulk_over_shear_modulus": 1.68, "young_moduli_along_x_y_z_GPa": [262, 265, 363], "linear_compressibilities_along_x_y_z_per_TPa": [1.96, 1.98, 1.87], "longitudinal_sound_speed_km_per_s": 9.09, "transverse_sound_speed_km_per_s": 5.23, "mean_sound_speed_km_per_s": 5.81, "debye_temperature_K": 792, "minimum_lattice_thermal_conductivity_W_per_m_K": 2.3}, "structure": {"cell": {"a": 9.044, "b": 5.173, "c": 21.584, "beta": 97.98}, "sites": [["Ca", "4e", 0, 0.1865, 0.25], ["Ca", "8f", 0.096, 0.2501, 0.5403], ["Ca", "8f", 0.2057, 0.2555, 0.861], ["Al", "8f", 0.0518, 0.245, 0.4018], ["Si", "4c", 0.25, 0.25, 0], ["Si", "8f", 0.1428, 0.2622, 0.684], ["O", "8f", 0.0371, 0.0357, 0.6477], ["O", "8f", 0.0626, 0.4652, 0.1605], ["O", "8f", 0.1035, 0.2243, 0.0487], ["O", "8f", 0.135, 0.4726, 0.9485], ["O", "8f", 0.1632, 0.2053, 0.7569], ["O", "8f", 0.1721, 0.0145, 0.4536], ["O", "8f", 0.2, 0.2547, 0.3453]], "relaxed_in": "r²SCAN", "starting_structure": "a calculated one from the Materials Cloud three-dimensional crystals database, as copied in the data set Massive Atomic Diversity"}, "ground_state": {"method": "r²SCAN", "program": "dft", "energy_above_hull_meV_per_atom": 57, "magnetic_order": "none"}, "run_times": {"this_property": ["r²SCAN relaxation in a fixed cell for the elastic constants, 3 runs (48 atoms, 48 k-points): from 2.0 min (5 steps) to 2.3 min (6 steps) on 16 vCPUs (AMD EPYC), summing to 6.3 min.", "r²SCAN relaxation in a fixed cell for the elastic constants, 3 runs (48 atoms, 48 k-points, 5 steps): 85 s to 2.0 min each on 4 vCPUs, summing to 5.2 min.", "r²SCAN relaxation in a fixed cell for the elastic constants, 3 runs (48 atoms, 48 k-points): from 3 s (1 step) to 8 s (7 steps) on one H100 GPU, summing to 16 s.", "Together these used 2.0 vCPU-hours and 16 s of an H100."]}}